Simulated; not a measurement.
{"formula": "MgCdO2", "space_group": "Cm", "property": "point defect", "of": {"defect": "interstitial Mg"}, "method": {"name": "r²SCAN supercell at one k-point, searched from several starting structures in PBEsol, corrected for its size, and set against HSE06's band edges", "program": "VASP 6.6.1, with our DFT code for the band edges and the permittivity, and pydefect 0.10.1 for the correction"}, "notes": ["Charges from +2 to 0 were calculated, in a supercell of 72 atoms whose images lie 10.1 Å apart. There, at one mean-value k-point, away from Γ, VASP relaxed six defect structures with PBEsol, and then, with r²SCAN, the best at each charge that the defect held. A relaxation stops, often at its first step in the second functional, once it is predicted to gain under 4 meV more in the first or 8 meV in the second, and that gain is counted. One that runs out of steps may have up to 50 meV left. The size correction (after Kumagai and Oba) uses a static permittivity of 7.3 to 8.1 by axis.", "Only its likeliest places were calculated, so a lower one may have been missed. Only the nearest neighbours are listed, so longer bonds may be left out. HSE06 often makes so wide a gap too narrow, by a few tenths of an eV or, in the widest, by over 2 eV, so levels may lie further from one edge or both than is given, and one just inside the true gap may be missed. The edges' error also passes into the formation energies of charged states, and of those with a shallow or localised carrier.", "The remaining notes are on the crystal's structure and ground state.", "The gap of an oxide of Zn, Cd, In or tetravalent Sn in r²SCAN is often half the real one."], "caution": "Some of these results are doubtful; see the notes after them.", "structure": {"cell": {"a": 11.229, "b": 3.363, "c": 5.952, "beta": 99.67}, "sites": [["Mg", "2a", 0, 0, 0], ["Mg", "2a", 0.2581, 0, 0.7583], ["Cd", "2a", 0.5074, 0, 0.5137], ["Cd", "2a", 0.7488, 0, 0.2342], ["O", "2a", 0.0811, 0, 0.7308], ["O", "2a", 0.3088, 0, 0.4593], ["O", "2a", 0.549, 0, 0.1668], ["O", "2a", 0.8222, 0, 0.9148]], "relaxed_in": "r²SCAN", "starting_structure": "a calculated one from the Alexandria database"}, "values": {"host_band_gap_eV": 2.42, "stable_charges": [2, 1, 0], "further_charges_may_be_stable": true, "transition_levels": [{"charges": "+2/+1", "above_valence_band_eV": 2.17, "below_conduction_band_eV": 0.25, "kind": "shallow donor"}, {"charges": "+1/0", "above_valence_band_eV": 2.36, "below_conduction_band_eV": 0.06, "kind": "shallow donor"}], "formation_energy_with_fermi_level_at_valence_band_top_eV": {"+2": -1.72, "+1": 0.45, "0": 2.81}, "formation_energy_with_fermi_level_in_mid_gap_eV": 0.7, "growth_for_these_energies": {"favours_the_defect": "most", "chemical_potentials_from_elements_at_0_K_eV": {"Mg": -3.43}, "in_equilibrium_with": ["the phases into which the crystal would decompose, in its place", "elemental Cd", "solid CdO from the Materials Project", "solid MgO from the Materials Project"]}, "opposite_growth": {"chemical_potentials_from_elements_at_0_K_eV": {"Mg": -4.85}, "in_equilibrium_with": ["the phases into which the crystal would decompose, in its place", "O₂ gas at 1000 K and 1 bar", "solid MgO from the Materials Project"], "adds_to_formation_energy_eV": 1.41}}, "ground_state": {"method": "r²SCAN", "program": "our DFT code", "energy_above_hull_meV_per_atom": 121, "magnetic_order": "none"}, "notes_on_the_results": {"notes": ["Aligned by the mean electrostatic potential, HSE06's valence-band top lies 0.72 eV below r²SCAN's, and its conduction-band bottom 0.25 eV above r²SCAN's, whose gap is 1.45 eV with the supercell's settings. Unless it is said below, a deep level stays put while those edges move, so its depth changes by that edge's shift.", "The level (+2/+1) is shallow: no deeper state of its electron was found by a search that began in PBEsol, and a hydrogen-like model with a calculated band mass of 0.27 free-electron masses binds it by roughly 0.25 eV. The level (+1/0) is shallow: no deeper state of its electron was found by a search that began in PBEsol, and a hydrogen-like model with a calculated band mass of 0.27 free-electron masses binds it by roughly 0.062 eV.", "At a charge of +2, it has 4 O at 1.93 to 1.97 Å.", "These energies put the crystal 121 meV per atom above its competing phases of other formulas, so it is taken as level with them, which narrows the chemical potentials' range or fixes them. From its element at 0 K, whatever else that would form, it costs 3.43 eV less.", "No run was made at a negative charge, since the search stops where PBEsol shows no level of the defect's own for more electrons, so such a state isn't ruled out.", "O₂ is taken as no richer than at 1000 K and 1 bar, and all else is at 0 K. With the Fermi level less than 0.86 eV above the valence-band top its energy is below zero, so it would form until it had pushed the Fermi level back. No growth is in equilibrium with so unstable a crystal. Its own atoms' chemical potentials are on average 0.12 eV higher than those that are used, and one element's may be many times that, which would shift the formation energies, but not the levels.", "The remaining notes are on the crystal's structure and ground state.", "Another structure of this formula, one from OQMD in space group R-3m, lies 62 meV per atom below the crystal."], "on_the_method": {"known_error": "This sort of defect wasn't checked systematically, but donors' levels deeper than 0.1 eV were 0.4 eV from measured ones on average, and anion vacancies' 0.6 eV; formation energies were 0.5 eV off for Schottky and Frenkel pairs, nearly all in halides, and a like calculation of neutral oxygen vacancies was 0.8 eV off."}}, "run_times": {"this_property": ["Our DFT code, r²SCAN single point (8 atoms, 80 k-points): 5 s on 4 vCPUs (AMD EPYC).", "Our DFT code, HSE06 single point (8 atoms, 128 k-points): 41 s on 16 vCPUs (AMD EPYC).", "Our DFT code, r²SCAN single point with band energies (8 atoms, 225 k-points, bands at 4 k-points): 7 s on 4 vCPUs (AMD EPYC).", "Our DFT code, r²SCAN DFPT Γ-point phonons, permittivity and Born charges with their ground state (8 atoms, 216 k-points, further k-points of its own for the field's response): 83 s on 16 vCPUs (AMD EPYC).", "pydefect, finite-size charge corrections, 5 runs: 2 to 3 s each on 4 vCPUs (AMD EPYC), summing to 14 s.", "Its runs, timed or not, include those on the perfect crystal, and any on an element, but not those behind its hull of competing phases."]}}